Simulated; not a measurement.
{"formula": "CaPtO3", "space_group": "Cmcm", "property": "the elastic constants, and the bulk, shear and Young's moduli", "method": {"name": "small strains, starting from the crystal as relaxed in AM05", "program": "VASP 6.6.1", "run_in": "AM05", "as_run": ["VASP strained the relaxed crystal, in AM05."], "in_general": "The cell is strained slightly along each independent direction, its atoms are relaxed, and the elastic constants are read from the stresses, in the ground state's own method and magnetic order. The moduli are Hill's means for a dense polycrystal at 0 K. They say how a perfect crystal gives at first, and nothing of when it yields or breaks. Our DFT code, VASP or ABINIT gives the forces and stresses, and our own scripts fit the constants to them. Outside our DFT code they also relax the atoms, and they correct VASP's stress for its cutoff."}, "notes": ["VASP strained the relaxed crystal, in AM05."], "structure": {"cell": {"a": 3.142, "b": 9.839, "c": 7.328}, "sites": [["Ca", "4c", 0, 0.2499, 0.25], ["Pt", "4a", 0, 0, 0], ["O", "4c", 0, 0.9164, 0.25], ["O", "8f", 0, 0.3723, 0.5461]], "relaxed_in": "AM05", "starting_structure": "a measured one from the Crystallography Open Database"}, "values": {"bulk_modulus_in_GPa": 159, "shear_modulus_in_GPa": 74, "Young's_modulus_in_GPa": 192}, "notes_on_the_results": {"notes": ["Elastic constants in GPa (atoms relaxed under strains of about 1%, x along a and y in the plane of a and b): C₁₁ = 355, C₁₂ = 92.6, C₁₃ = 62.7, C₂₂ = 218, C₂₃ = 120, C₃₃ = 318, C₄₄ = 64.1, C₅₅ = 45.5, C₆₆ = 81.6.", "A polycrystal, by Hill's mean: bulk modulus 159 GPa, shear modulus 74.1 GPa, Young's modulus 192 GPa, Poisson's ratio 0.30."]}, "run_times": {"this_calculation": ["The learned potential PET-OMat, finite-difference Hessian to precondition DFT's relaxation, 7 runs (10 atoms): 7 to 11 s each on 4 vCPUs (Intel Xeon), summing to 65 s.", "VASP, AM05 relaxation in a fixed cell for the elastic constants, 7 runs (10 atoms, 162 k-points): from 95 s to 2.5 min (both of those: 3 steps) on 16 vCPUs, summing to 14 min.", "Together these used 3.9 vCPU-hours."]}}